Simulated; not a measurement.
{"formula": "TaW2", "space_group": "Fmmm", "property": "optical response and colour of a metal", "method": {"name": "r²SCAN", "program": "dft", "known_error": "In our tests on 21 metals, its reflectance near 633 nm missed the measured one by 4 percentage points in the median, but by 19 to 28 in copper, TiN and AuAl₂, and in an earlier test by 38 in VN."}, "notes": ["The spectrum is that of independent particles, without local fields or spin–orbit coupling. The free electrons' damping isn't calculated, but taken as 0.1 eV. The transitions between bands are smeared by 0.1 eV, and their lifetimes, which would smooth peaks and dips, are left out.", "A reflectance is a flat surface's at normal incidence, and the colour is that of its mirror reflection in daylight. They and ε are means over polarisations. The film is free-standing and has that mean ε, and the sunlight is AM1.5G. The sphere is far smaller than the wavelength, and a value for a range is a mean over photon energy.", "The lowest plasmon is taken as the first energy at which ε₁ rises through zero with an ε₂ under 2, or under 5 if that zero is sharp."], "caution": "The crystal's structure or ground state is in some doubt; see the notes after the results.", "values": {"unscreened_plasma_energy_of_free_electrons_eV": 7.07, "least_unscreened_plasma_energy_over_polarisations_eV": 6.83, "polarisation_of_plasmon_and_onset": "none, as they are those of the mean ε", "lowest_plasmon_eV": null, "interband_onset_eV": null, "reflectance_percent": {"450 nm": 51, "550 nm": 54, "633 nm": 58, "650 nm": 59}, "permittivity_at_633_nm": {"ε1": -3.2, "ε2": 23}, "interband_ε2": {"0.5 eV": 51, "0.75 eV": 38, "1 eV": 28, "1.25 eV": 28, "1.5 eV": 28, "2 eV": 22, "3 eV": 19, "5 eV": 18}, "plasmonic_quality_−ε1/ε2_at_633_nm": 0.14, "colour_CIELAB": {"L*": 79, "a*": 2, "b*": 3, "C*": 4}, "sunlight_absorbed_by_an_opaque_piece_percent": 36, "daylight_through_a_10_nm_film_percent": 21, "width_of_hyperbolic_range_eV": 0.0, "absorption_of_a_small_sphere_in_water_um2_per_um3": {"400 to 700 nm": 12, "700 to 1350 nm": 4.5}, "mean_interband_ε2_from_800_to_2500_nm": 33}, "structure": {"cell": {"a": 3.198, "b": 4.565, "c": 13.542}, "sites": [["Ta", "4a", 0, 0, 0], ["W", "8i", 0, 0, 0.3308]], "relaxed_in": "r²SCAN", "starting_structure": "a calculated one, made by putting other elements into a structure from the Materials Project or the Crystallography Open Database and relaxing it with the learned potential PET-OMat"}, "ground_state": {"method": "r²SCAN", "program": "dft", "energy_above_hull_meV_per_atom": 51, "magnetic_order": "none"}, "notes_on_the_results": {"notes": ["The free electrons' plasma energy is 7.07 eV (7.3 along a, 7.1 along b and 6.8 along c). The mean ε₁ first rises through zero at 2.28 eV, but with an ε₂ of 20 that is too damped to count as a plasmon. The mean ε has no plasmon up to 24 eV.", "Up to 8 eV, the mean ε₂ of the transitions between bands has a local peak of 20 at 5.4 eV. It is already over 1 at 0.3 eV, the lowest energy that is looked at, so no onset is given.", "At 633 nm, depending on the polarisation, it reflects 59% along a, 57% along b and 59% along c, a contrast of 2 points.", "The absorption of a small sphere of it in water has no strong, clear peak between 0.5 and 5 eV, but rises to 26 μm² per μm³ by 5 eV. The sphere's plasmon needs ε₁ near −3.5 and a small ε₂.", "From 3.30 eV to 3.88 eV, ε₁ is negative for one polarisation and positive for another, and that is the widest of several such stretches. But to count as hyperbolic it has to be larger in size than ε₂ in both, and no such range is 0.05 eV wide. Within that stretch it comes nearest at 3.44 eV, where ε is −0.41 + 18i along a, 2.6 + 17i along b and −0.34 + 17i along c.", "The remaining notes are on the crystal's structure and ground state.", "The crystal lies 51 meV per atom above another structure of this formula, one from OQMD in space group I4/mmm."]}, "run_times": {"this_property": ["r²SCAN single point with independent-particle optics (3 atoms, 1,500 k-points, 53 bands, k·p interpolation between the k-points): 68 s on 4 vCPUs (AMD EPYC)."]}}